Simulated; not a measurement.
{"formula": "Gd2Sc2Si2C", "space_group": "I4/mmm", "property": "Mössbauer parameters", "of": {"nucleus": "155Gd"}, "method": {"name": "r²SCAN", "program": "dft", "known_error": "In our tests its isomer shifts missed 17 measured ones by 0.02 mm/s on average, of a range of 0.7."}, "notes": ["The parameters are for atoms at rest. Velocities are for the γ ray of 86.5 keV. The coupling is eQVzz, for the ground level's tabulated quadrupole moment Q of +1270 mb (Stone, IAEA, INDC(NDS)-0833, 2021).", "The isomer shift is against a source in SmPd₃, from the density at the nucleus by a straight line that is fitted to the measured shifts of 17 sites. Thirteen of those sites are in closely related silicides, and none is in an oxide. In our tests on three metals, Vzz was 0.4 to 1.6 times the measured one.", "Spin–orbit coupling is left out, which can move the gradients at and beside Gd. In our tests it moved some heavy elements' by next to nothing, and Bi's in Bi₂Se₃ by over half.", "The gradients are those of the magnetic state, whose order, uneven filling of the orbitals or slight distortion can give a site a gradient or an asymmetry that the structure's symmetry forbids.", "The remaining notes are on the crystal's structure and ground state.", "r²SCAN can choose the wrong magnetic order in a metal."], "structure": {"cell": {"a": 4.395, "c": 15.164}, "sites": [["Gd", "4e", 0, 0, 0.1657], ["Sc", "4c", 0, 0.5, 0], ["Si", "4e", 0, 0, 0.3693], ["C", "2a", 0, 0, 0]], "relaxed_in": "r²SCAN", "starting_structure": "a guess, made by putting other elements into another crystal's structure, and relaxing or resizing it with learned potentials"}, "values": {"sites": {"Gd": {"isomer_shift_mm_per_s": 0.45, "quadrupole_coupling_mm_per_s": -7.19, "Vzz_1e21_V_per_m2": -16.3, "asymmetry": 0.01, "Vzz_axis": "along c (towards a neighbouring C)"}}}, "ground_state": {"method": "r²SCAN", "program": "dft", "energy_above_hull_meV_per_atom": 0, "magnetic_order": "antiferromagnetic"}, "notes_on_the_results": {"notes": ["No hyperfine field is given, since in our tests at Eu and Gd its contact part was 3 to 8 times the whole measured field."]}, "run_times": {"this_property": ["r²SCAN single point with electric field gradients, 2 runs (14 atoms, spin-polarised): 35 s (288 k-points) and 2.0 min (768 k-points) on 16 vCPUs (Intel Xeon)."]}}